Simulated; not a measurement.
{"formula": "Ca6Ga2NF", "space_group": "Fm-3m", "property": "relaxed structure and formation energy", "method": {"name": "r²SCAN", "program": "dft", "known_error": "On compounds other than oxides and halides in our tests, it missed measured formation enthalpies by 0.06 eV per atom and volumes by 1.6% on average. Its competing phases and elements may have used any of our builds. Put on one zero, their energies agreed within 0.13 meV per atom in nine of ten, but about one magnetic run in fifty ended in another state."}, "notes": ["A learned potential took the relaxation's first steps, and DFT finished it. No distortion of lower symmetry was looked for, except any that an order of spins or orbitals brings, so the crystal may be unstable against one.", "The hull is built from a list of measured and predicted phases of these elements, in the same method. Most of those were relaxed by a learned potential and then loosely by DFT, which in a few left the potential's cell as it was.", "The states at the Fermi level are averaged over about 0.1 eV.", "Our list of phases has no other structure of this formula, so none was compared.", "r²SCAN can give a metal moments that are too large, or that the real one lacks, and can choose the wrong order."], "caution": "Some of these results are doubtful; see the notes after them.", "values": {"formation_energy_eV_per_atom": -1.139, "energy_above_hull_meV_per_atom": 10, "cohesive_energy_eV_per_atom": 3.52, "band_gap_eV": 0.0, "states_at_fermi_level_per_eV_per_atom": 0.66, "unenhanced_sommerfeld_coefficient_mJ_per_K2_per_mol_of_atoms": 1.56, "density_g_per_cm3": 3.01, "volume_Å3_per_atom": 22.82, "magnetic_order": "ferromagnetic", "kind_of_order_is_decided_in_this_method": false, "net_moment_μB_per_formula_unit": 0.62, "dimensions_of_bonding": 3, "is_polar": false, "nearest_neighbours_Å": {"Ca–N": 2.34, "Ca–F": 2.51, "Ca–Ga": 3.43}, "neighbours": {"Ca": "1 N at 2.34 Å, 1 F at 2.51 Å (N–Ca–F 180°), 4 Ca at 3.31 Å and 4 Ga at 3.43 Å", "Ga": "12 Ca at 3.43 Å [cuboctahedron]", "N": "6 Ca at 2.34 Å [NCa₆ octahedron]", "F": "6 Ca at 2.51 Å [FCa₆ octahedron]"}, "lowest_mixture_of_other_formulas": [{"formula": "Ca28Ga11", "space_group": "Imm2", "share_of_atoms": 0.433, "formation_energy_eV_per_atom": -0.362, "structure_is_from": "the Materials Project"}, {"formula": "Ca2NF", "space_group": "I4_1/amd", "share_of_atoms": 0.4, "formation_energy_eV_per_atom": -2.265, "structure_is_from": "the Materials Project"}, {"formula": "Ca8Ga7", "space_group": "P2_13", "share_of_atoms": 0.167, "formation_energy_eV_per_atom": -0.519, "structure_is_by_analogy": true}], "energy_above_that_mixture_meV_per_atom": 10}, "structure": {"cell": {"a": 9.7}, "sites": [["Ca", "24e", 0.2415, 0, 0], ["Ga", "8c", 0.25, 0.25, 0.25], ["N", "4a", 0, 0, 0], ["F", "4b", 0.5, 0.5, 0.5]], "relaxed_in": "r²SCAN", "before_relaxation": {"source": "a calculated one from the Alexandria database", "space_group": "Fm-3m", "cell": {"a": 9.788}, "sites": [["Ca", "24e", 0.241, 0, 0], ["Ga", "8c", 0.25, 0.25, 0.25], ["N", "4a", 0, 0, 0], ["F", "4b", 0.5, 0.5, 0.5]]}}, "notes_on_the_results": {"notes": ["The formation energy is relative to fcc Ca, α-Ga, N₂ molecules and F₂ molecules.", "The relaxed crystal is itself among the listed phases, one from Alexandria.", "The magnetic order is undecided, since a rougher run with opposed spins, which are slight within the atomic spheres, ended near or below parallel spins and wasn't followed up."]}, "run_times": {"relaxation_and_ground_state": ["The learned potential PET-MAD, first guess at the structure, which DFT may not use (10 atoms): 11 s on 4 vCPUs (Intel Xeon).", "r²SCAN single point, 6 runs (10 atoms): from 6 s (5×5×5 k-mesh, light settings) to 18 s (256 k-points, spin-polarised, light settings) on 4 vCPUs (AMD EPYC), summing to 65 s.", "r²SCAN single point, 4 runs (spin-polarised, light settings): from 11 s (20 atoms, 108 k-points) to 68 s (40 atoms, 64 k-points) on 16 vCPUs (AMD EPYC), summing to 1.8 min.", "r²SCAN relaxation, 3 runs (10 atoms): from 7 s (7×7×7 k-mesh, 3 steps) to 11 s (7×7×7 k-mesh, spin-polarised, 2 steps) on 16 vCPUs (AMD EPYC), summing to 27 s.", "r²SCAN single point with band energies (10 atoms, 7×7×7 k-mesh, bands at 45 k-points, spin-polarised): 12 s on 16 vCPUs (AMD EPYC).", "Together these used 44 vCPU-minutes."]}}